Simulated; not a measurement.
{"material": "amorphous SiO₂/largely crystalline HfO₂ with an oxide layer of 50% P and 50% U", "family": "dipole layers between amorphous silica and largely crystalline hafnia", "design": {"dopant": "U", "codopant": "P", "share": 50}, "added_cations_1e14_per_cm2": {"P": 3.63, "U": 3.63}, "method": "Learned potentials made this structure. NEP89 quenched the two films, and PET-MAD relaxed them, and then, with every mass set to 25 u, melted the middle of the stack at 5000 K, held it at 3200 K for 4.5 ps, cooled it to 1400 K in 9 ps and then to 100 K, and relaxed it. r²SCAN at 500 eV (PAW, Γ point, dipole correction) then relaxed it for up to 12 steps, towards 0.12 eV/Å. Atoms tagged 0 stayed where the potentials put them, and those tagged 2 moved as one body. The undoped stacks' and crystalline oxides' values were calculated beforehand in the DFT code, with the same PAW files. A threshold shift is the vacuum step of a blank, which is the same stack with a layer of HfO₂, less this stack's. In trials with P alone, no chain of bonds joined the silica to the hafnia in 3 of 16 cells. The shift of such a cell is that of two separate faces with the oxide between them, and not of a bonded gate stack.", "check_against_measurements": "This method missed its check: for six elements, differences between mean shifts were 0.32 V off, where 0.25 was allowed and predicting no change gives 0.44. That supports a large change's direction, and not its size. The other quantities are unchecked. No measured shift was compared for P. No measured shift was compared for U.", "limits": "There is no silicon channel, gate metal or fixed charge, and the layer was put at the interface by hand. The potentials have no explicit long-range electrostatics. PET-MAD's energies favour large dipoles more than r²SCAN's do, so it probably exaggerates differences between layers. The slab's free faces can set its gap. The melt's height is fixed by an assumed volume for each oxide, which the added thickness mostly repeats.", "note": "This is one small glass. Its step scatters from glass to glass by 0.6 to 1.2 V, depending on the layer, so only the mean of many is a prediction. A state's shares are as the DFT code divides it among the atoms, and another division would give other shares.", "zero_of_the_shifts": "The blank only adds HfO₂ to HfO₂, which should shift nothing, yet its vacuum step lies 0.26 ± 0.05 V from that of the stack with no layer, for an unknown cause. So the zero of these shifts is unsure by about that much, and those from the blank were mostly more negative than the measured ones.", "threshold_shift_of_all_cells_V": {"mean": -0.467, "standard_error": 0.073, "cells": 119, "mean_from_the_stack_with_no_layer": -0.19}, "r2SCAN": {"vacuum_step_hafnia_less_silica_eV": -0.787, "slab_gap_eV": 1.549, "highest_filled_state_shares": {"O": 0.82, "Si": 0.0, "Hf": 0.03, "P": 0.0, "U": 0.15}, "lowest_empty_state_shares": {"O": 0.09, "Si": 0.0, "Hf": 0.01, "P": 0.0, "U": 0.9}, "threshold_shift_V": -1.599, "largest_force_left_eV_per_angstrom": 0.053, "dopants": {"P": {"effective_coordination_number": 3.83, "oxygen_bond_angstrom": 1.539, "share_of_its_oxygens_on_Si": 0.33, "share_of_its_oxygens_on_Hf": 0.47}, "U": {"effective_coordination_number": 4.11, "oxygen_bond_angstrom": 2.0, "share_of_its_oxygens_on_Si": 0.06, "share_of_its_oxygens_on_Hf": 0.72}}, "Si_O_Si_bridges": 42, "oxygens_on_one_Si": 12, "O_O_bonds": 0}, "structure_from_the_learned_potentials": {"cell_angstrom": [10.5, 10.5, 31.0], "elements": "O Si Si Si O O O Si O O O Si Si O Si O Si Si Si O Si O O Si O O O Si Si O O O O O Si O O Si O O Si O O O O Si O O Si O O O O Si O Si O O O Si Si O O Si O O O O O O O O Hf O O Hf O O O O Hf O O Hf Hf O Hf O O O Hf O Hf O O O O O Hf O Hf O O O Hf O O Hf O O Hf Hf O O Hf O O O O Hf Hf O O O O Hf O Hf O O Hf O O O Hf O O O Hf O Hf O O Hf P P O P O O O U U O O O O O U O O O O O P O O O U O O O O O", "tags": "111000111110010001101110010110011100010110000011001010110000011100100001212122111212211222111112212121112212111121222211221111222212112222221121111111111111111111111111111111", "positions_angstrom": [[6.628, 8.096, 17.781], [1.577, 4.114, 13.155], [6.783, 6.897, 9.348], [1.159, 3.825, 6.224], [6.919, 7.622, 6.24], [6.469, 1.469, 6.461], [9.924, 4.313, 10.177], [8.326, 4.262, 10.542], [2.625, 7.99, 13.567], [6.169, 0.773, 13.119], [3.952, 9.421, 11.647], [8.874, 3.632, 6.55], [10.361, 4.846, 8.725], [4.711, 3.042, 12.498], [3.841, 4.795, 6.028], [1.033, 4.197, 7.811], [7.846, 0.888, 7.139], [8.332, 1.21, 10.133], [3.3, 10.322, 10.453], [4.77, 3.497, 5.629], [7.189, 7.384, 12.277], [9.915, 0.958, 10.243], [4.766, 9.25, 14.25], [8.081, 8.376, 7.124], [1.217, 0.791, 8.461], [8.271, 4.368, 12.187], [1.856, 8.238, 7.642], [3.51, 9.361, 13.261], [0.53, 10.458, 9.633], [8.982, 2.022, 6.843], [10.392, 9.069, 9.093], [2.19, 3.579, 11.745], [6.511, 7.525, 10.819], [6.211, 6.447, 13.11], [2.26, 1.358, 7.358], [3.602, 4.779, 7.627], [3.718, 9.927, 8.851], [2.442, 1.447, 14.564], [2.317, 4.683, 5.436], [7.836, 2.74, 10.286], [3.637, 2.921, 11.331], [7.567, 8.204, 8.683], [1.594, 2.268, 6.209], [10.159, 4.002, 5.598], [4.715, 6.122, 5.706], [6.066, 3.047, 6.512], [2.482, 5.298, 13.788], [7.813, 0.265, 11.376], [0.318, 7.854, 8.117], [0.245, 6.421, 8.891], [1.697, 10.074, 10.658], [8.157, 9.908, 6.582], [1.556, 2.75, 14.046], [4.162, 3.597, 8.569], [3.941, 1.954, 14.991], [5.883, 5.988, 14.646], [7.372, 3.883, 5.988], [3.384, 2.216, 8.17], [7.768, 0.681, 8.724], [3.17, 9.232, 7.475], [5.41, 7.195, 6.716], [4.108, 3.903, 10.117], [7.493, 5.46, 9.803], [2.828, 6.705, 14.555], [5.585, 6.609, 8.231], [2.811, 0.039, 6.582], [3.586, 1.397, 10.745], [9.612, 7.793, 6.996], [8.996, 4.578, 7.872], [4.389, 8.449, 6.784], [5.712, 3.369, 8.084], [8.504, 0.317, 13.883], [4.13, 0.039, 25.136], [8.396, 2.838, 18.657], [5.602, 0.04, 23.751], [4.694, 10.255, 21.103], [2.837, 8.796, 25.508], [8.122, 7.038, 23.556], [7.361, 7.086, 20.387], [6.159, 8.872, 22.034], [2.944, 0.401, 17.517], [8.126, 3.539, 23.558], [3.236, 0.113, 19.605], [4.13, 3.539, 25.138], [6.714, 5.292, 24.042], [1.149, 5.261, 21.939], [5.58, 2.553, 14.203], [5.597, 7.04, 23.749], [0.031, 1.789, 25.559], [0.03, 8.79, 25.561], [1.779, 5.777, 17.638], [4.039, 5.58, 21.381], [9.874, 0.32, 21.822], [8.925, 1.967, 21.29], [0.592, 10.47, 20.374], [2.877, 0.04, 23.55], [5.278, 8.788, 25.564], [1.26, 8.394, 21.943], [9.382, 3.539, 25.139], [3.157, 3.395, 19.947], [1.464, 5.294, 24.037], [6.375, 2.221, 21.85], [6.778, 6.919, 15.6], [3.836, 1.621, 21.566], [1.467, 1.791, 24.035], [0.346, 7.042, 23.746], [0.48, 3.278, 19.833], [6.717, 1.789, 24.044], [1.342, 9.284, 17.718], [4.01, 2.206, 17.887], [5.657, 6.983, 21.443], [7.213, 1.894, 20.051], [5.602, 3.54, 23.752], [9.721, 7.888, 19.414], [1.466, 8.792, 24.034], [0.351, 0.041, 23.745], [0.028, 5.291, 25.561], [5.275, 5.291, 25.564], [0.108, 4.895, 12.85], [10.284, 3.715, 21.595], [9.38, 7.04, 25.138], [8.128, 0.033, 23.558], [5.518, 3.37, 19.587], [1.151, 1.296, 18.359], [4.164, 9.48, 17.022], [5.608, 8.654, 16.022], [2.875, 3.542, 23.554], [9.385, 0.037, 25.138], [8.088, 5.292, 25.512], [8.091, 1.792, 25.513], [2.027, 1.603, 20.265], [2.835, 5.296, 25.508], [1.915, 6.647, 19.376], [4.046, 8.219, 20.882], [6.715, 8.79, 24.042], [2.87, 7.049, 23.552], [0.349, 3.542, 23.746], [2.838, 1.792, 25.507], [4.127, 7.042, 25.137], [5.278, 1.789, 25.564], [2.445, 6.948, 21.209], [8.988, 9.024, 21.701], [8.088, 8.789, 25.514], [4.758, 3.581, 21.643], [9.125, 5.358, 13.093], [8.026, 0.647, 15.476], [9.205, 8.379, 16.939], [4.15, 3.48, 18.726], [1.523, 3.822, 17.294], [1.844, 0.814, 15.892], [2.635, 0.25, 13.454], [8.224, 6.885, 17.58], [10.144, 3.307, 17.758], [10.247, 5.635, 17.718], [8.744, 0.174, 19.154], [5.846, 4.411, 14.783], [8.749, 6.748, 12.327], [9.635, 3.35, 16.027], [9.228, 7.172, 21.232], [6.362, 5.133, 22.023], [3.928, 4.787, 18.016], [8.738, 5.423, 14.496], [0.958, 1.868, 22.012], [2.032, 6.767, 15.946], [7.384, 10.462, 12.828], [7.465, 5.334, 18.048], [4.414, 6.664, 15.03], [9.229, 0.646, 16.364], [10.241, 9.939, 18.337], [7.058, 10.008, 15.764], [9.114, 5.212, 20.989], [6.074, 0.324, 19.872], [7.276, 8.919, 12.882], [7.246, 1.941, 15.338]]}, "structure_after_r2SCAN": {"cell_angstrom": [10.5, 10.5, 31.0], "elements": "O Si Si Si O O O Si O O O Si Si O Si O Si Si Si O Si O O Si O O O Si Si O O O O O Si O O Si O O Si O O O O Si O O Si O O O O Si O Si O O O Si Si O O Si O O O O O O O O Hf O O Hf O O O O Hf O O Hf Hf O Hf O O O Hf O Hf O O O O O Hf O Hf O O O Hf O O Hf O O Hf Hf O O Hf O O O O Hf Hf O O O O Hf O Hf O O Hf O O O Hf O O O Hf O Hf O O Hf P P O P O O O U U O O O O O U O O O O O P O O O U O O O O O", "tags": "111000111110010001101110010110011100010110000011001010110000011100100001212122111212211222111112212121112212111121222211221111222212112222221121111111111111111111111111111111", "positions_angstrom": [[6.079, 8.031, 17.774], [1.387, 4.186, 13.024], [6.763, 6.912, 9.34], [1.159, 3.825, 6.224], [6.919, 7.622, 6.24], [6.469, 1.469, 6.461], [9.899, 4.32, 10.175], [8.296, 4.28, 10.523], [2.368, 8.07, 13.497], [5.934, 0.881, 13.014], [3.86, 9.468, 11.661], [8.874, 3.632, 6.55], [10.361, 4.846, 8.725], [4.473, 3.125, 12.476], [3.841, 4.795, 6.028], [1.033, 4.197, 7.811], [7.846, 0.888, 7.139], [8.296, 1.218, 10.15], [3.246, 10.344, 10.436], [4.77, 3.497, 5.629], [6.959, 7.443, 12.263], [9.879, 0.956, 10.24], [4.485, 9.354, 14.263], [8.081, 8.376, 7.124], [1.217, 0.791, 8.461], [8.162, 4.415, 12.158], [1.856, 8.238, 7.642], [3.277, 9.439, 13.229], [0.498, 10.468, 9.624], [8.982, 2.022, 6.843], [10.392, 9.069, 9.093], [1.988, 3.606, 11.618], [6.37, 7.546, 10.768], [5.931, 6.511, 13.049], [2.26, 1.358, 7.358], [3.602, 4.779, 7.627], [3.718, 9.927, 8.851], [2.139, 1.521, 14.487], [2.317, 4.683, 5.436], [7.815, 2.756, 10.265], [3.46, 2.962, 11.273], [7.567, 8.204, 8.683], [1.594, 2.268, 6.209], [10.159, 4.002, 5.598], [4.715, 6.122, 5.706], [6.066, 3.047, 6.512], [2.35, 5.358, 13.592], [7.774, 0.349, 11.452], [0.318, 7.854, 8.117], [0.245, 6.421, 8.891], [1.654, 10.067, 10.645], [8.157, 9.908, 6.582], [1.294, 2.842, 13.932], [4.162, 3.597, 8.569], [3.613, 2.055, 14.944], [5.561, 6.078, 14.583], [7.372, 3.883, 5.988], [3.384, 2.216, 8.17], [7.768, 0.681, 8.724], [3.17, 9.232, 7.475], [5.41, 7.195, 6.716], [4.03, 3.937, 10.1], [7.491, 5.492, 9.784], [2.518, 6.745, 14.445], [5.585, 6.609, 8.231], [2.811, 0.039, 6.582], [3.474, 1.432, 10.706], [9.612, 7.793, 6.996], [8.996, 4.578, 7.872], [4.389, 8.449, 6.784], [5.712, 3.369, 8.084], [8.152, 0.316, 14.018], [2.912, 0.1, 24.998], [7.518, 2.66, 18.471], [4.384, 0.101, 23.613], [3.772, 10.385, 21.056], [1.619, 8.857, 25.37], [6.904, 7.099, 23.418], [6.427, 7.19, 20.482], [5.097, 8.946, 21.895], [2.23, 0.3, 17.475], [6.907, 3.6, 23.42], [2.408, 0.198, 19.553], [2.912, 3.6, 25.0], [5.496, 5.353, 23.904], [0.051, 5.336, 21.788], [5.262, 2.637, 14.194], [4.379, 7.101, 23.61], [-1.187, 1.85, 25.421], [-1.188, 8.851, 25.423], [1.111, 5.692, 17.418], [2.952, 5.632, 21.288], [8.806, 0.361, 21.49], [7.872, 2.094, 21.181], [-0.132, 10.438, 20.363], [1.658, 0.101, 23.412], [4.06, 8.849, 25.426], [-0.022, 8.253, 21.714], [8.164, 3.6, 25.001], [2.246, 3.434, 19.735], [0.245, 5.354, 23.899], [5.282, 2.246, 21.734], [6.462, 7.032, 15.503], [2.772, 1.724, 21.518], [0.249, 1.852, 23.897], [-0.872, 7.103, 23.608], [-0.456, 3.276, 19.689], [5.499, 1.85, 23.906], [0.714, 9.258, 17.721], [3.236, 2.18, 17.77], [4.578, 7.059, 21.326], [6.216, 2.034, 19.911], [4.384, 3.601, 23.613], [8.851, 7.84, 19.368], [0.248, 8.853, 23.896], [-0.867, 0.102, 23.607], [-1.19, 5.352, 25.423], [4.057, 5.352, 25.426], [-0.054, 5.044, 12.807], [9.245, 3.759, 21.416], [8.162, 7.101, 25.0], [6.91, 0.094, 23.42], [4.617, 3.46, 19.467], [0.321, 1.241, 18.255], [3.59, 9.496, 16.986], [5.11, 8.664, 16.083], [1.656, 3.603, 23.416], [8.166, 0.098, 24.999], [6.87, 5.353, 25.374], [6.873, 1.853, 25.375], [1.103, 1.66, 20.193], [1.616, 5.356, 25.37], [1.155, 6.593, 19.145], [2.956, 8.306, 20.856], [5.497, 8.851, 23.903], [1.652, 7.11, 23.414], [-0.869, 3.603, 23.608], [1.62, 1.853, 25.369], [2.909, 7.102, 24.998], [4.06, 1.85, 25.426], [1.393, 6.961, 21.03], [7.965, 9.05, 21.77], [6.87, 8.85, 25.376], [3.714, 3.661, 21.51], [8.947, 5.45, 13.071], [7.556, 0.622, 15.552], [8.731, 8.441, 16.905], [3.289, 3.473, 18.56], [0.741, 3.739, 17.189], [1.428, 0.871, 15.749], [2.395, 0.328, 13.377], [7.73, 6.852, 17.473], [9.332, 3.21, 17.61], [9.571, 5.613, 17.509], [8.061, 0.048, 19.423], [5.546, 4.503, 14.75], [8.524, 6.828, 12.319], [8.939, 3.313, 15.866], [8.265, 7.222, 21.279], [5.249, 5.184, 21.873], [3.126, 4.767, 17.801], [8.556, 5.51, 14.468], [-0.132, 1.924, 21.856], [1.583, 6.683, 15.746], [7.142, 10.53, 12.831], [6.924, 5.292, 17.876], [4.085, 6.749, 15.006], [8.716, 0.706, 16.507], [9.553, 9.845, 18.389], [6.628, 9.973, 15.852], [8.062, 5.262, 20.902], [5.175, 0.405, 19.789], [6.995, 8.993, 12.832], [6.756, 1.897, 15.401]]}, "run_times": ["melt and quench of 2 cells with the learned potential PET-MAD, 64 runs (174 atoms): 2,369 to 5,615 s each on 4 vCPUs (AMD EPYC, Intel Xeon).", "r²SCAN relaxation, 128 runs (174 atoms): 483 to 8,116 s each on 16 vCPUs (AMD EPYC, Intel Xeon).", "HSE06 single point, 4 runs (174 atoms): 619 to 844 s each on 16 vCPUs (AMD EPYC)."]}